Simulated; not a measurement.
{"formula": "WMoBeB", "space_group": "Amm2", "property": "electric field gradients and quadrupole couplings", "method": {"name": "r²SCAN", "program": "dft", "known_error": "In our tests on 74 crystals, 83 quadrupole couplings of various elements lay typically 10% from the measured ones, and within 25% four times in five, though small ones can be far off."}, "notes": ["The gradients are for atoms at rest. Vzz is the tensor's principal value of largest size. A coupling is the size of eQVzz/h, for the isotope's tabulated quadrupole moment Q (Stone, IAEA, INDC(NDS)-0833, 2021).", "Spin–orbit coupling is left out, which can move the gradients at and beside W. In our tests it moved some heavy elements' by next to nothing, and Bi's in Bi₂Se₃ by over half.", "We haven't compared a gradient at W with measurement, so the known error doesn't cover it."], "caution": "Some of these results are doubtful; see the notes after them.", "structure": {"cell": {"a": 3.164, "b": 3.171, "c": 8.605}, "sites": [["W", "2a", 0, 0, 0], ["Mo", "2b", 0.5, 0, 0.2961], ["Be", "2a", 0, 0, 0.7116], ["B", "2b", 0.5, 0, 0.5806]], "relaxed_in": "r²SCAN", "starting_structure": "a calculated one from the Alexandria database"}, "values": {"sites": {"W": {"Vzz_1e21_V_per_m2": -12.1, "asymmetry": 0.58}, "Mo": {"Vzz_1e21_V_per_m2": 2.03, "asymmetry": 0.53, "isotope": "95Mo", "quadrupole_coupling_size_MHz": 1.08, "highest_NQR_line_MHz": 0.309}, "Be": {"Vzz_1e21_V_per_m2": 0.07, "asymmetry": 0.1, "isotope": "9Be", "quadrupole_coupling_size_MHz": 0.089, "highest_NQR_line_MHz": 0.045}, "B": {"Vzz_1e21_V_per_m2": 0.09, "asymmetry": 0.54, "Vzz_axis": "along c", "isotope": "11B", "quadrupole_coupling_size_MHz": 0.087, "highest_NQR_line_MHz": 0.046}}}, "ground_state": {"method": "r²SCAN", "program": "dft", "energy_above_hull_meV_per_atom": 0, "magnetic_order": "none"}, "notes_on_the_results": {"notes": ["By Löwdin's projections, B's p orbital along the axis of Vzz holds 0.90 electrons, and the two across it 0.88 each on average. These counts move charge from anions to cations, so they compare only between sites with like neighbours, and to about 0.03 electron. In our tests an imbalance of under 0.2 electron followed the gradient poorly.", "At W, Mo and Be, a coarser mesh of k-points may change the gradient by up to a quarter, or by 0.04 × 10²¹ V/m² where it is small."]}, "run_times": {"this_property": ["r²SCAN single point with electric field gradients, 2 runs (4 atoms): 11 s (9,438 k-points) and 15 s (23,322 k-points) on 16 vCPUs.", "r²SCAN single point (4 atoms, 5,040 k-points): 15 s on 4 vCPUs (AMD EPYC).", "Together these used 7.9 vCPU-minutes."]}}